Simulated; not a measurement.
{"formula": "C6H12N2NiO6", "space_group": "P2_1", "property": "surface energy and band edges", "of": {"face": "(1 0 1)", "termination": "H (out of CH), with OH3 (out of CONH3) at 0.91 Å, H at 1.08 Å, half a plane of H at 1.26 Å, H at 1.37 Å, CN (out of CONH3) at 1.71 Å, CN at 1.87 Å, CH at 2.07 Å, 2 H at 2.42 Å, C (out of CH) at 2.53 Å and Ni at 2.82 Å beneath it as cut"}, "method": {"name": "r²SCAN+U+rVV10 (U = 2.4 eV on Ni) on a slab, with HSE06 for the band edges that are marked so", "program": "dft", "known_error": "Magnets with a gap are untested, and on ten faces of other crystals ionisation energies were on average 0.8 eV too low in r²SCAN and 0.4 eV off in HSE06, and up to 1.7 and 1.1 too low. No slab in those tests had a U."}, "notes": ["The slab was started in the crystal's magnetic order, and no other was tried at the face.", "The band edges are the crystal's own, and leave out the face's states in the gap.", "Layers, chains or molecules can stay where the learned potential left them, with forces under the limit, so the outer atoms' moves are unsure.", "The moments are sizes, for each element's outermost atoms, however deep those lie. Each is within a sphere whose radius is about 0.4 of its atom's shortest bond, so a change in that bond at the face changes the value by that alone.", "The cut isn't flat, but goes round some atoms.", "The cut breaks only hydrogen bonds, 8.6 H···O (1.69 to 2.09 Å) per nm², for the two new faces together.", "With a U, the d or f electrons at a face may have several states, and no other was sought.", "The slab is bare and stoichiometric. A learned potential (PET-OMat) chose its cut and starting positions, from which r²SCAN+U+rVV10 relaxed it, with its middle held. A reconstruction may have been missed.", "The remaining notes are on the crystal's structure and ground state.", "In our tests on oxides of divalent Mn or Ni, the gap in r²SCAN with a U was mostly too narrow, by up to 1.8 eV.", "r²SCAN+U+rVV10 can choose the wrong magnetic order, or give one to a crystal that really has none."], "caution": "Some of these results are doubtful; see the notes after them.", "values": {"surface_energy_J_per_m2": 0.29, "ionisation_energy_eV": 4.63, "electron_affinity_eV": 1.62, "ionisation_energy_hse06_eV": 5.36, "electron_affinity_hse06_eV": 1.1, "gap_at_face_eV": 2.6, "empty_surface_states_below_conduction_bottom_eV": 0.4, "tensile_surface_stress_averaged_over_directions_N_per_m": 0.0, "outer_atoms_move_out_from_slab_middle_A": {"H": -1.45}, "moment_within_spheres_of_topmost_atoms_μB": {"Ni": 1.65}, "their_moment_within_spheres_in_the_crystal_μB": {"Ni": 1.66}}, "structure": {"cell": {"a": 5.623, "b": 8.124, "c": 9.776, "beta": 91.33}, "sites": [["N", "2a", 0.0401, 0, 0.3734], ["N", "2a", 0.3028, 0.0322, 0.0816], ["H", "2a", 0.0743, 0.1166, 0.69], ["H", "2a", 0.1044, 0.8821, 0.3757], ["H", "2a", 0.0879, 0.3955, 0.3713], ["H", "2a", 0.1555, 0.0724, 0.4291], ["H", "2a", 0.2378, 0.9368, 0.023], ["H", "2a", 0.2881, 0.3862, 0.5948], ["H", "2a", 0.3194, 0.904, 0.7673], ["H", "2a", 0.3644, 0.5009, 0.372], ["H", "2a", 0.3746, 0.52, 0.122], ["H", "2a", 0.4485, 0.9896, 0.1343], ["H", "2a", 0.4576, 0.7051, 0.2041], ["H", "2a", 0.4825, 0.7362, 0.9542], ["Ni", "2a", -0.0013, 0.0919, 0.1816], ["C", "2a", 0.1835, 0.5044, 0.4094], ["C", "2a", 0.1699, 0.2827, 0.9632], ["C", "2a", 0.1962, 0.4998, 0.5644], ["C", "2a", 0.3488, 0.6421, 0.6207], ["C", "2a", 0.3786, 0.1663, 0.9915], ["C", "2a", 0.4758, 0.103, 0.8571], ["O", "2a", 0.0221, 0.7574, 0.9757], ["O", "2a", 0.0655, 0.6503, 0.365], ["O", "2a", 0.2055, 0.3995, 0.8816], ["O", "2a", 0.2815, 0.704, 0.7358], ["O", "2a", 0.2887, 0.022, 0.7846], ["O", "2a", 0.474, 0.1877, 0.44]], "relaxed_in": "r²SCAN+U+rVV10 (U = 2.4 eV on Ni)", "starting_structure": "a measured one from the Crystallography Open Database", "slab": {"atoms": 270, "thickness_A": 24.1, "surface_cell": {"a": 8.12, "b": 11.39, "gamma": 90.0}}}, "ground_state": {"method": "r²SCAN+U+rVV10", "program": "dft", "energy_above_hull_meV_per_atom": 141, "magnetic_order": "ferromagnetic", "kind_of_order_is_decided_in_this_method": false}, "notes_on_the_results": {"notes": ["Relaxing moves H atoms by up to 1.7 Å, so the values are of a face that has rearranged, and may no longer end as it was cut.", "The remaining notes are on the crystal's structure and ground state.", "The magnetic order is undecided, since the lowest states are too close to rank with confidence."]}, "run_times": {"this_property": ["The learned potential PET-OMat, first guess at the structure, which DFT may not use (54 atoms): 14 s on 4 vCPUs (AMD EPYC).", "The learned potential PET-OMat, screening and relaxations of candidate slabs, 6 runs: from 5 s (at most 96 atoms) to 13 min (at most 200 atoms, 12 faces) on 16 vCPUs, summing to 26 min.", "r²SCAN+U+rVV10 relaxation in a fixed cell, 6 runs (spin-polarised, cell with vacuum): from 95 s (108 atoms, 4 k-points, 9 steps) to 9.0 min (162 atoms, 4 k-points, 14 steps) on 16 vCPUs (Intel Xeon), summing to 30 min.", "r²SCAN+U+rVV10 single point, 12 runs (spin-polarised): from 27 s (54 atoms, 30 k-points) to 5.6 min (270 atoms, 6 k-points, cell with vacuum) on 16 vCPUs (Intel Xeon), summing to 23 min.", "r²SCAN+U+rVV10 single point with band energies, 5 runs (spin-polarised): from 20 s (54 atoms, 24 k-points, bands at 1 k-point) to 14 min (162 atoms, 9 k-points, bands at 14 k-points, cell with vacuum) on 16 vCPUs, summing to 27 min.", "HSE06 single point with band energies (54 atoms, 18 k-points, bands at 1 k-point, spin-polarised): 2.2 min on 16 vCPUs (Intel Xeon).", "HSE06 single point, 3 runs (spin-polarised, cell with vacuum): from 2.2 min (108 atoms, 6 k-points) to 8.6 min (162 atoms, 4 k-points) on 16 vCPUs, summing to 19 min.", "Together these used 34 vCPU-hours.", "These runs were for 3 cuts of its faces together."]}}